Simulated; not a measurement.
{"formula": "Sr3Ca2P3", "space_group": "P6_3/mcm", "property": "Bader charges", "method": {"name": "r²SCAN+rVV10, with Bader's analysis of the density", "program": "our DFT code", "known_error": "In our tests on over 100 crystals, our DFT code's and VASP's mean charges of an element differed by 0.01 e in the median, and by about 0.3 e at most, in perchlorates, where our DFT code's match a calculation with all the electrons."}, "notes": ["A Bader charge is not an oxidation state: in a salt it's usually smaller, and in an alloy it also counts how the atoms share the space.", "Our own script averages the atoms' charges, and gives any maximum of the density on a bond between two like atoms of a non-metal or metalloid to those atoms.", "The remaining notes are on the crystal's structure and ground state.", "r²SCAN+rVV10 can choose the wrong magnetic order, or give one to a crystal that really has none."], "caution": "The crystal's structure or ground state is in some doubt; see the notes after the results.", "structure": {"cell": {"a": 8.629, "c": 6.759}, "sites": [["Sr", "6g", 0.2573, 0, 0.25], ["Ca", "4d", "1/3", "2/3", 0], ["P", "6g", 0.607, 0, 0.25]], "relaxed_in": "r²SCAN+rVV10", "starting_structure": "a calculated one from the Alexandria database"}, "values": {"mean_charges_e": {"Sr": 1.28, "Ca": 1.39, "P": -2.07}, "mean_basin_volumes_Å3": {"Sr": 21.4, "Ca": 15.0, "P": 38.7}, "electrons_outside_the_atoms_per_formula_unit": 0.39}, "ground_state": {"method": "r²SCAN+rVV10", "program": "our DFT code", "energy_above_hull_meV_per_atom": 34, "magnetic_order": "ferromagnetic", "kind_of_order_is_decided_in_this_method": false}, "notes_on_the_results": {"notes": ["The density has maxima away from the nuclei, whose 0.39 electrons per formula unit belong to no atom.", "The basins leave out 3% of the cell, where the density is under 0.001 electrons per bohr³ or belongs to no atom.", "The remaining notes are on the crystal's structure and ground state.", "The magnetic order is undecided, since a rougher run with opposed spins, which are slight within the atomic spheres, ended near or below parallel spins and wasn't followed up.", "In r²SCAN+rVV10, a gap as narrow as this crystal's is often half the real one, or less."]}, "run_times": {"this_property": ["Our DFT code, r²SCAN+rVV10 single point with Bader charges (16 atoms, 150 k-points, spin-polarised): 33 s on 16 vCPUs (AMD EPYC)."]}}